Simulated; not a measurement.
{"formula": "FrLi2H3", "space_group": "Cmcm", "property": "spin–orbit splittings at the band edges", "method": {"name": "r²SCAN with spin–orbit coupling", "program": "dft", "known_error": "In our tests on 11 semiconductors with no atom heavier than tellurium, r²SCAN's split-off energies were typically 5% under the measured ones (in Carrier and Wei, arXiv:cond-mat/0403409), while its gaps are usually too narrow, and its spin splittings have had only one test against measurement (Sakano et al., arXiv:1205.3005)."}, "notes": ["The bands, and so the gap, were made self-consistent with spin–orbit coupling, with no atom moved.", "The crystal has an inversion, which with time reversal keeps every level twofold, so no band's spins are split.", "Coordinates of k are in the reciprocal axes of the conventional cell.", "The remaining notes are on the crystal's structure and ground state.", "Nearly all the compounds of Fr from which the hull is built are copies of like elements' compounds, so a missing competing phase is likelier than usual.", "The gap in r²SCAN is typically 20 to 30% too narrow, by our tests."], "values": {"r²SCAN_gap_without_the_coupling_eV": 3.75, "r²SCAN_gap_with_the_coupling_eV": 3.73, "valence_top_at": "near k = (0, 1, 0.48)", "conduction_bottom_at": "near k = (0, 1, 0.48)", "valence_spin_splitting_meV": 0, "valence_spin_splitting_coefficient_α_eV_Å": 0, "conduction_spin_splitting_meV": 0, "conduction_spin_splitting_coefficient_α_eV_Å": 0}, "structure": {"cell": {"a": 8.444, "b": 10.829, "c": 4.995}, "sites": [["Fr", "4c", 0, 0.1811, 0.25], ["Li", "8e", 0.3474, 0, 0], ["H", "4c", 0, 0.5679, 0.25], ["H", "8g", 0.237, 0.9132, 0.25]], "relaxed_in": "r²SCAN", "starting_structure": "a guess, made by putting other elements into another crystal's structure, with its cell estimated from like compounds, by learned potentials and a fit to DFT's volumes"}, "ground_state": {"method": "r²SCAN", "program": "dft", "energy_above_hull_meV_per_atom": 31, "magnetic_order": "none"}, "notes_on_the_results": {"notes": ["Without the coupling, neither edge is a threefold level that lies clear of the other bands, so no split-off energy is given."]}, "run_times": {"this_property": ["r²SCAN+SOC single point with band energies (12 atoms, 48 k-points, with a search for the band edges over many further k-points): 2.0 min on 16 vCPUs (Intel Xeon)."]}}